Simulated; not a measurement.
{"formula": "Ba2PdPt4Sb3", "space_group": "P-4m2", "property": "orbital make-up of the electronic states", "method": {"name": "r²SCAN, with Löwdin's projections of the states", "program": "our DFT code", "known_error": "In our tests on 61 crystals, our DFT code and VASP agreed within 0.05 eV on a centre and 1 point on a share nine times in ten, but another choice of orbitals often changes a share by 10 to 60% of itself, and typically moves a centre by 0.1 eV, or by 0.3 for an early metal's d and 0.7 for a metal's p."}, "notes": ["Our DFT code projects the states on free atoms' orbitals, made orthogonal by Löwdin's method, and our own script averages over energy, so counts and shares are approximate.", "A shell's centre is the mean energy of the middle 80% of its filled states, over all its element's atoms, and its marks are the means around their 10% and 90% points. Its count includes its share of the bonds, so a formally empty shell has one too.", "Energies are from the Fermi level, and states are counted down to −12 eV, or −17 for Ba 5p, Sb 5s and Sb 5p. A shell may have gaps between its marks, so its centre is a mean and needn't be a level. Weight in a distant band can pull a mark far out, and the centre too.", "Densities of states are of both spins, and are converged to about 5%, except beside narrow peaks and in dips. Those at the Fermi level are averaged over about 0.1 eV, so beside a steep edge they take in its tail.", "The rest of the states lies in shells that aren't named, such as most elements' outer s, or in no orbital, as between the atoms. Most metals' empty p shells aren't projected on, so their neighbours' counts and shares take in part of that weight.", "The empty d shell of Ba is projected on for the shares, and not for the counts.", "The d shell of Ba is wide enough to take in part of the neighbours' states, so its weight at the Fermi level can be too high.", "These states are calculated without spin–orbit coupling, which would split Ba 5p, Pt 5d and Sb 5p."], "values": {"filled_shells": {"Ba 5p": {"electrons_per_atom": 6.0, "centre_eV": -13.27, "lower_mark_eV": -13.5, "upper_mark_eV": -12.2}, "Pd 4d": {"electrons_per_atom": 9.5, "centre_eV": -2.13, "lower_mark_eV": -3.9, "upper_mark_eV": -0.6}, "Pt 5d": {"electrons_per_atom": 9.2, "centre_eV": -3.18, "lower_mark_eV": -4.8, "upper_mark_eV": -1.2}, "Sb 5s": {"electrons_per_atom": 1.7, "centre_eV": -9.88, "lower_mark_eV": -11.2, "upper_mark_eV": -3.9}, "Sb 5p": {"electrons_per_atom": 3.6, "centre_eV": -3.69, "lower_mark_eV": -5.8, "upper_mark_eV": -0.6}}, "states_at_the_fermi_level_per_eV_per_atom": 0.52, "mean_states_per_eV_per_atom_in_ranges_from_the_fermi_level": {"−1.5 to 0 eV": 0.86, "−0.3 to 0 eV": 0.64, "0 to 0.3 eV": 0.47, "0 to 1.5 eV": 0.37}, "shares_at_the_fermi_level_percent": {"Pt 5d": 31, "Sb 5p": 28, "Ba 5d": 15, "Pd 4d": 13, "Sb 5s": 3, "the rest": 12}, "states_at_the_fermi_level_per_eV_per_atom_of_its_element": {"Ba 5d": 0.38, "Pd 4d": 0.66, "Pt 5d": 0.4, "Sb 5s": 0.046, "Sb 5p": 0.48}}, "structure": {"cell": {"a": 4.717, "c": 10.539}, "sites": [["Ba", "2g", 0, 0.5, 0.2429], ["Pd", "1a", 0, 0, 0], ["Pt", "1c", 0.5, 0.5, 0.5], ["Pt", "1d", 0, 0, 0.5], ["Pt", "2g", 0, 0.5, 0.8757], ["Sb", "1b", 0.5, 0.5, 0], ["Sb", "2g", 0, 0.5, 0.625]], "relaxed_in": "r²SCAN", "starting_structure": "a calculated one from the Alexandria database"}, "ground_state": {"method": "r²SCAN", "program": "our DFT code", "energy_above_hull_meV_per_atom": 32, "magnetic_order": "none"}, "notes_on_the_results": {"notes": ["Within 1.5 eV of the Fermi level the density of states, per eV and atom and averaged over about 0.1 eV, is highest (1.26) at −1.30 eV. It stays above half of that from −2.08 to −0.73 eV, which reaches beyond those 1.5 eV. Within 1.5 eV of the Fermi level it is lowest (0.26) at the upper end of that range."]}, "run_times": {"this_property": ["Our DFT code, r²SCAN single point with density of states, 2 runs (10 atoms, 256 k-points, 1,372-point k-mesh for the density of states): 31 to 43 s each on 16 vCPUs (AMD EPYC).", "Of these, the runs added for the analysis of the shells (methods run: r²SCAN) used 8.3 vCPU-minutes.", "Of these, the runs added for the analysis of the Fermi level (methods run: r²SCAN) used 11 vCPU-minutes.", "A calculation may also rest on runs that weren't added for it."]}}